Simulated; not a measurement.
{"material": "amorphous Si₅₇B₄₃ oxide", "nominal_atomic_percent": {"B": 15.44, "O": 64.09, "Si": 20.47}, "how_its_cells_were_made": "The learned potential PET-MAD-S 1.6 cooled 6 melts of about 103 atoms (starting temperature 4400 to 4500 K) at 120 K/ps, with its pressure corrected to DFT's, to 45% of their starting temperature, and then to 300 K in a few ps. VASP, in r²SCAN+rVV10 without spin, then relaxed each glass's atoms and volume at 0 K. Springs kept the hot anions from pairing. So fast a quench leaves more disorder than a real glass has, and the composition may really crystallise or unmix.", "caution": "Some of these results are doubtful; see the notes after them.", "cell": "Number 4 of 6. One cell's values scatter about the glass's.", "atoms_in_the_cell": {"B": 16, "O": 66, "Si": 21}, "structure": {"method": "A learned potential's quench, last relaxed in r²SCAN+rVV10 by our DFT code.", "cubic_cell_side_angstrom": 11.482, "positions_angstrom": {"B": [[3.55, 2.39, 9.12], [8.26, 3.72, 5.13], [9.85, 6.2, 8.58], [1.71, 6.17, 9.02], [4.18, 5.56, 0.79], [6.0, 9.1, 2.29], [4.22, 6.74, 5.69], [5.91, 1.8, 9.9], [4.61, 1.2, 0.49], [2.09, 6.47, 6.73], [7.99, 1.23, 8.65], [1.25, 1.82, 8.52], [0.43, 11.1, 0.13], [8.3, 8.73, 10.23], [10.07, 6.08, 2.19], [10.61, 4.55, 6.86]], "O": [[5.72, 1.35, 11.19], [7.69, 7.26, 4.8], [8.76, 6.3, 2.53], [6.24, 1.31, 3.62], [6.32, 9.4, 7.3], [0.95, 0.83, 0.43], [1.71, 7.77, 6.56], [7.11, 11.39, 5.69], [4.9, 7.62, 8.68], [4.68, 0.52, 1.66], [3.38, 1.65, 0.1], [0.39, 1.08, 7.78], [4.03, 6.78, 0.36], [10.9, 5.34, 5.77], [0.69, 3.59, 4.28], [4.31, 4.41, 1.16], [4.94, 9.03, 1.43], [9.71, 6.17, 9.93], [10.12, 0.89, 5.88], [0.43, 8.49, 3.18], [10.73, 8.36, 5.6], [5.38, 6.13, 5.35], [2.6, 1.54, 8.56], [4.16, 11.39, 4.2], [4.11, 8.12, 5.74], [1.86, 1.15, 4.74], [9.72, 7.35, 7.84], [10.86, 10.57, 4.21], [2.03, 10.61, 2.99], [6.99, 6.82, 7.32], [8.68, 8.06, 11.38], [2.04, 2.21, 2.41], [3.72, 9.07, 10.61], [9.24, 1.66, 8.28], [9.29, 8.7, 3.36], [7.52, 0.02, 8.24], [6.2, 10.25, 2.98], [0.31, 10.12, 1.08], [7.7, 4.82, 5.71], [7.2, 1.98, 9.47], [7.68, 2.51, 5.4], [11.13, 9.48, 8.09], [8.84, 9.66, 6.77], [8.72, 0.63, 3.74], [0.0, 10.87, 10.33], [1.26, 5.41, 10.06], [9.39, 3.77, 4.34], [3.2, 9.43, 7.95], [11.14, 1.47, 3.36], [10.11, 5.0, 8.02], [9.13, 9.71, 9.75], [6.83, 8.04, 2.43], [10.56, 6.47, 0.97], [3.17, 3.62, 9.61], [4.87, 2.05, 9.06], [7.2, 8.32, 9.55], [3.16, 5.94, 6.05], [10.94, 5.49, 3.06], [1.52, 5.73, 7.74], [10.76, 3.2, 6.71], [1.44, 3.39, 0.19], [2.38, 7.31, 9.31], [0.72, 2.89, 9.21], [11.16, 8.23, 10.5], [2.38, 8.53, 1.39], [2.32, 10.17, 5.58]], "Si": [[10.84, 4.52, 4.35], [1.29, 9.44, 2.17], [10.12, 8.71, 7.06], [3.76, 8.38, 0.59], [6.38, 8.05, 8.19], [6.94, 6.24, 5.8], [7.46, 1.09, 4.65], [5.3, 0.13, 3.08], [3.55, 8.39, 9.14], [1.97, 2.01, 0.82], [1.63, 3.85, 10.15], [8.12, 7.58, 3.28], [7.48, 10.5, 6.99], [2.85, 8.93, 6.44], [10.68, 8.99, 4.12], [1.09, 2.14, 3.71], [10.22, 0.55, 4.31], [10.05, 7.21, 11.12], [10.76, 9.59, 9.67], [2.58, 11.22, 4.39], [10.47, 1.7, 7.23]]}}, "density": {"method": "The volume that VASP's r²SCAN+rVV10 gave after the learned potential's quench.", "known_error": "It was 4% from the measured density (root mean square) in 45 oxide glasses and dense films.", "g_per_cm3": 1.99}, "thermal_conductivity": {"method": "Calculated by the harmonic theory of Allen and Feldman, in r²SCAN+rVV10 without spin, by our plane-wave PAW DFT code. That relaxed the cell's atoms again at its volume, to 0.003 eV/Å, and found its force constants by perturbation theory, at 500 eV and Γ. They were interpolated to 4×4×4 wavevectors, with the long-ranged forces of the Born charges. A mode's diffusivity sums its couplings to the others by the heat flux, and we gave that sum's delta function a Gaussian's standard deviation of 1.6 meV, which is four spacings of the lower half of the modes. The modes have Bose–Einstein statistics, and the structure is frozen at every temperature. Anharmonicity, the long free paths of sound waves, any electrons' heat and a film's interfaces are left out.", "known_error": "It usually reads low, and it failed its check on films. For about 55 bulk oxide glasses at room temperature, it gave a median 0.8 of the measured value, and 0.65 to 1.1 for eight in ten. About a quarter of those were measured as diffusivities, which we multiplied by our own heat capacities. For 19 oxide and nitride films the median was 0.8 too, but that range was 0.5 to 1.6, and it predicted the changes between one laboratory's films no better than assuming none. In–Zn and In–Ga–Zn oxides read 0.45 to 0.75, and no oxide of Hf or Zr could be checked. Other temperatures are nearly unchecked, and the cold values can be much lower still, as Si₃N₄'s was at 100 K.", "at_300_k_w_per_m_k": 0.674, "along_x_y_and_z_at_300_k_w_per_m_k": [0.655, 0.628, 0.739], "by_temperature_w_per_m_k": {"100 K": 0.335, "150 K": 0.459, "200 K": 0.551, "250 K": 0.62, "300 K": 0.674, "400 K": 0.753, "500 K": 0.807, "600 K": 0.845}}, "dielectric_response": {"method": "Perturbation theory in r²SCAN+rVV10 by our DFT code, on a shifted 2×2×2 mesh, with the ions' part from the harmonic modes at Γ. One soft mode can dominate that part in a cell.", "known_error": "These weren't themselves checked against measurements. In 356 oxide cells both constants were a median 2% above those of a method in VASP, whose static constant erred by about 25% against measured oxides. That one was 1.6 to 1.8 times too high for five of nine films with much La or Zr, and only 0.4 to 0.6 of the four highest measured constants, those of Nb₂O₅, SrTa₂O₆, LaLuO₃ and a bismuth borate.", "electronic_dielectric_constant": 2.08, "static_dielectric_constant": 3.5, "mean_born_charges_e": {"B": 2.17, "O": -1.55, "Si": 3.22}}, "notes_on_the_results": {"caution": ["In this cell, as last relaxed in r²SCAN+rVV10 by our DFT code, boron has only two neighbours within 2 Å at 1 of 16 sites. The learned potential's fast quench often leaves such atoms, which a real glass needn't have. In r²SCAN+rVV10, cells with them typically have a harmonic mode at 1,800 to 2,100 cm⁻¹, which cells without them lack."]}, "run_times": ["r²SCAN+rVV10 relaxation, perturbation theory with a field and Allen–Feldman sums in our DFT code (103 atoms): 434 s on 16 vCPUs (AMD EPYC)."]}